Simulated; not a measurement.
{"formula": "CaRhIrGa2", "space_group": "I-4m2", "property": "electric field gradients and quadrupole couplings", "method": {"name": "r²SCAN", "program": "dft", "known_error": "These runs use's own PAW data, which differ from the ground state's."}, "notes": ["The gradients are for atoms at rest. Vzz is the tensor's principal value of largest size. A coupling is the size of eQVzz/h, for the isotope's tabulated quadrupole moment Q (Stone, IAEA, INDC(NDS)-0833, 2021).", "Spin–orbit coupling is left out, which can move the gradients at and beside Ir. In our tests it moved some heavy elements' by next to nothing, and Bi's in Bi₂Se₃ by over half."], "caution": "Some of these results are doubtful; see the notes after them.", "values": {"sites": {"Ca": {"Vzz_1e21_V_per_m2": -3.29, "asymmetry": 0.0, "isotope": "43Ca", "quadrupole_coupling_size_MHz": 3.25, "highest_NQR_line_MHz": 0.696}, "Rh": {"Vzz_1e21_V_per_m2": 6.96, "asymmetry": 0.0}, "Ir": {"Vzz_1e21_V_per_m2": 23.0, "asymmetry": 0.0, "Vzz_axis": "along c", "isotope": "191Ir", "quadrupole_coupling_size_MHz": 454, "highest_NQR_line_MHz": 227}, "Ga": {"Vzz_1e21_V_per_m2": -2.9, "asymmetry": 0.52, "isotope": "69Ga", "quadrupole_coupling_size_MHz": 12.0, "highest_NQR_line_MHz": 6.26}}}, "structure": {"cell": {"a": 4.283, "c": 9.885}, "sites": [["Ca", "2a", 0, 0, 0], ["Rh", "2c", 0, 0.5, 0.25], ["Ir", "2d", 0, 0.5, 0.75], ["Ga", "4e", 0, 0, 0.3696]], "relaxed_in": "r²SCAN", "starting_structure": "a calculated one from the Alexandria database"}, "ground_state": {"method": "r²SCAN", "program": "dft", "energy_above_hull_meV_per_atom": 0, "magnetic_order": "none"}, "notes_on_the_results": {"notes": ["By Löwdin's projections in the DFT code, Ir's d orbitals hold 8.16 electrons, and dxy + dx²−y² − (dxz + dyz)/2 − dz² is −0.17, with z along the axis of Vzz. These counts move charge from anions to cations, so they compare only between sites with like neighbours, and to about 0.03 electron. A positive imbalance makes Vzz more positive, but uneven p orbitals, which aren't counted, often outweigh it.", "The gradient at Ir is less sure than the known error says.", "At Ca, Rh and Ga, a coarser mesh of k-points may change the gradient by up to a quarter, or by 0.04 × 10²¹ V/m² where it is small."]}, "run_times": {"this_property": ["r²SCAN single point with electric field gradients (5 atoms, 4,500 k-points): 73 s on 4 vCPUs (Intel Xeon).", "r²SCAN single point with electric field gradients on a coarser k-mesh as a check (5 atoms, 2,025 k-points): 32 s on 4 vCPUs (Intel Xeon).", "r²SCAN single point (5 atoms, 972 k-points): 16 s on 4 vCPUs (AMD EPYC).", "Together these used 8.1 vCPU-minutes."]}}